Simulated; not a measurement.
{"material": "amorphous Mg₀.₈Ga₀.₂O₁.₁ on Si", "family": "amorphous insulators on silicon, germanium and other cubic channels", "design": {"channel": "Si", "host": "Mg", "guest": "Ga", "share": 0.2, "nitrogen": 0}, "what": "one periodic stack of amorphous Mg₀.₈Ga₀.₂O₁.₁ and Si(001), with two interfaces", "formula": "Ga14Mg56O93Si88", "method": "A stack is periodic, with two abrupt interfaces on Si(001), and has no native oxide, interlayer, hydrogen or fixed charge. The insulator has just enough extra anions to take the electrons of the faces' cut bonds. The insulator was melted and quenched between the faces by the learned potential PET-MAD, with every mass set to 25 u, under restraints that keep the channel whole, its back bonds free of anions, the anions apart and the film unpolarised. Then r²SCAN relaxed it for up to about eight steps at one k-point, with the channel's inner planes held, and lined up the two sides by the potentials at their atoms. The insulator's edges are medians over 6 cells of the glass alone, which PET-MAD quenched and r²SCAN relaxed. They are from PBE0 with 1/ε∞ of exact exchange, in one snapshot of PET-MAD's zero-point and 300 K vibrations. The channel's edges are HSE06's at r²SCAN's lattice, with the valence edge raised as spin–orbit coupling raises r²SCAN's. The code is our DFT code, but for the channel's lattice and spin–orbit shift and the glass's ε∞, which are VASP's.", "check_against_measurements": {"summary": "This method failed its check, against internal photoemission from one group on 12 channels and photoemission from seven groups on silicon. Between channels, a change in the insulator's conduction edge over the channel's valence edge was 0.68 eV off (root mean square), where 0.5 was allowed and predicting no change gives 0.70. A change of insulator was 0.69 eV off for electrons, against 0.64, and 0.87 for holes, against 0.92. Without silica, both were about twice as far off as predicting no change. Against internal photoemission, the conduction edges of insulators other than silica lay 0.5 eV too low on silicon, on average, and 0.5 eV too high on germanium. Barriers for holes were 0.7 eV too high on average, and Al₂O₃'s and HfO₂'s on silicon 0.9 to 2.3 eV too high. Nine of the alloy channels weren't compared, SiGe among them. The channel's gap, which the barrier for electrons subtracts, is unchecked, as are the density, the permittivity and the bonds.", "properties": {}}, "caveats": ["The potential feels no long-range field, and it sets where the ions near the interface end up, and so the interface's dipole. Melting eight pairs again in r²SCAN moved their mean barriers by up to 0.7 eV, and the standard errors leave that out.", "A stack has a gap if r²SCAN gives it over 0.3 eV at its one k-point. The others are averaged in, and the mean is unsound if they are the majority.", "By our own rule, a cell is partly crystallised if its cations' strongest Bragg peak is over half a perfect crystal's. Glassy ones have 0.15 to 0.4 of it, and some lie between.", "The hybrid's gaps of these glasses can miss those of real films by about 2 eV either way. Silica's is 9.9 eV against a measured 8.9 (Afanas'ev and Stesmans, 2000)."], "against_photoemission": "This very pair wasn't compared. In the check's MgO on Si, the insulator's conduction edge over the channel's valence edge is 0.80 eV below one group's measured value, and the barrier for holes is 0.31 eV above what follows from that group's gap of the insulator. This design may miss by another amount.", "this_stack": {"electron_barrier_ev": 1.244, "hole_barrier_ev": 2.976, "r2scan_gap_at_one_k_point_ev": 1.143}, "mean_of_all_stacks": {"electron_barrier_ev": 0.791, "hole_barrier_ev": 3.429, "percent_with_a_gap": 90.0}, "partly_crystallised": false, "strongest_bragg_peak_of_the_cations": 0.231, "mean_atom_of_the_channel_faces": {"bonds_to_insulator_anions": 2.0, "bonds_to_insulator_cations": 0.062, "bonds_along_the_face": 0.0, "share_with_under_four_bonds": 0.0}, "largest_force_left_ev_angstrom": 0.03, "quench_ps": 14.7, "structure_from_learned_potential": {"lattice_angstrom": [[10.88, 0.0, 0.0], [0.0, 10.88, 0.0], [0.0, 0.0, 32.018]], "sites_fractional": [["Si", 0.9834, 0.9711, 0.4256], ["Si", 0.2626, 0.2728, 0.4211], ["Si", 0.9986, 0.4916, 0.4223], ["Si", 0.2667, 0.7762, 0.4315], ["Si", 0.482, 0.9812, 0.4318], ["Si", 0.8049, 0.2688, 0.4292], ["Si", 0.4839, 0.4774, 0.4286], ["Si", 0.7822, 0.7566, 0.4293], ["Si", 0.1289, 0.3803, 0.378], ["Si", 0.3758, 0.1192, 0.3855], ["Si", 0.1289, 0.8714, 0.3835], ["Si", 0.3761, 0.6278, 0.388], ["Si", 0.6369, 0.3698, 0.3892], ["Si", 0.8843, 0.1214, 0.3831], ["Si", 0.6289, 0.8711, 0.3893], ["Si", 0.8804, 0.6262, 0.3817], ["Si", 0.0026, 0.2487, 0.339], ["Si", 0.25, 0.0006, 0.3408], ["Si", 0.0041, 0.7499, 0.3395], ["Si", 0.2562, 0.5084, 0.3398], ["Si", 0.5048, 0.249, 0.3433], ["Si", 0.748, 0.9992, 0.3425], ["Si", 0.5024, 0.7512, 0.3433], ["Si", 0.7486, 0.4991, 0.3418], ["Si", 0.125, 0.125, 0.2973], ["Si", 0.375, 0.375, 0.2973], ["Si", 0.125, 0.625, 0.2973], ["Si", 0.375, 0.875, 0.2973], ["Si", 0.625, 0.125, 0.2973], ["Si", 0.875, 0.375, 0.2973], ["Si", 0.625, 0.625, 0.2973], ["Si", 0.875, 0.875, 0.2973], ["Si", 0.0, 0.0, 0.2548], ["Si", 0.25, 0.25, 0.2548], ["Si", 0.0, 0.5, 0.2548], ["Si", 0.25, 0.75, 0.2548], ["Si", 0.5, 0.0, 0.2548], ["Si", 0.75, 0.25, 0.2548], ["Si", 0.5, 0.5, 0.2548], ["Si", 0.75, 0.75, 0.2548], ["Si", 0.125, 0.375, 0.2124], ["Si", 0.375, 0.125, 0.2124], ["Si", 0.125, 0.875, 0.2124], ["Si", 0.375, 0.625, 0.2124], ["Si", 0.625, 0.375, 0.2124], ["Si", 0.875, 0.125, 0.2124], ["Si", 0.625, 0.875, 0.2124], ["Si", 0.875, 0.625, 0.2124], ["Si", 0.0, 0.25, 0.1699], ["Si", 0.25, 0.0, 0.1699], ["Si", 0.0, 0.75, 0.1699], ["Si", 0.25, 0.5, 0.1699], ["Si", 0.5, 0.25, 0.1699], ["Si", 0.75, 0.0, 0.1699], ["Si", 0.5, 0.75, 0.1699], ["Si", 0.75, 0.5, 0.1699], ["Si", 0.125, 0.125, 0.1274], ["Si", 0.375, 0.375, 0.1274], ["Si", 0.125, 0.625, 0.1274], ["Si", 0.375, 0.875, 0.1274], ["Si", 0.625, 0.125, 0.1274], ["Si", 0.875, 0.375, 0.1274], ["Si", 0.625, 0.625, 0.1274], ["Si", 0.875, 0.875, 0.1274], ["Si", 0.9994, 0.0021, 0.0845], ["Si", 0.2444, 0.2573, 0.0835], ["Si", 0.9977, 0.5031, 0.0836], ["Si", 0.2497, 0.7516, 0.0845], ["Si", 0.4999, 0.0006, 0.0875], ["Si", 0.7505, 0.2508, 0.0869], ["Si", 0.4948, 0.5047, 0.0848], ["Si", 0.7511, 0.7505, 0.0847], ["Si", 0.1235, 0.3856, 0.0378], ["Si", 0.3773, 0.1279, 0.0466], ["Si", 0.1216, 0.876, 0.042], ["Si", 0.3759, 0.6312, 0.0398], ["Si", 0.6253, 0.3785, 0.0468], ["Si", 0.8796, 0.1352, 0.0433], ["Si", 0.6284, 0.8819, 0.0449], ["Si", 0.8704, 0.6274, 0.0402], ["Si", 0.9636, 0.2888, 0.9987], ["Si", 0.2696, 0.9893, 0.0055], ["Si", 0.0146, 0.7357, 0.9987], ["Si", 0.2314, 0.5332, 0.9948], ["Si", 0.5238, 0.2319, 0.0069], ["Si", 0.7358, 0.0269, 0.0046], ["Si", 0.4893, 0.7819, 0.001], ["Si", 0.7459, 0.4904, 0.0002], ["O", 0.8828, 0.2592, 0.5962], ["O", 0.4096, 0.0786, 0.6706], ["O", 0.5913, 0.7015, 0.7216], ["Mg", 0.7525, 0.9023, 0.654], ["O", 0.245, 0.7389, 0.5663], ["Mg", 0.601, 0.6348, 0.5067], ["O", 0.7621, 0.1682, 0.7849], ["Mg", 0.0447, 0.3692, 0.8291], ["O", 0.3719, 0.8796, 0.995], ["Ga", 0.24, 0.1946, 0.8447], ["Mg", 0.0767, 0.3822, 0.5014], ["O", 0.3995, 0.4807, 0.6729], ["O", 0.291, 0.5728, 0.8428], ["Ga", 0.5229, 0.4115, 0.64], ["O", 0.0499, 0.0061, 0.469], ["Mg", 0.0269, 0.9416, 0.686], ["O", 0.077, 0.8522, 0.7397], ["O", 0.0728, 0.237, 0.539], ["O", 0.201, 0.2549, 0.4669], ["Mg", 0.6892, 0.0931, 0.5009], ["O", 0.208, 0.7546, 0.4787], ["O", 0.6382, 0.1397, 0.9914], ["O", 0.2675, 0.9902, 0.5246], ["Mg", 0.2206, 0.7399, 0.6284], ["O", 0.2333, 0.4043, 0.7306], ["O", 0.0798, 0.7375, 0.875], ["O", 0.7896, 0.0545, 0.8755], ["O", 0.2338, 0.2431, 0.8998], ["O", 0.7406, 0.9801, 0.5446], ["Mg", 0.1276, 0.9969, 0.7716], ["Mg", 0.4567, 0.2992, 0.811], ["O", 0.4067, 0.7383, 0.6386], ["O", 0.8787, 0.8691, 0.4411], ["Mg", 0.3768, 0.8928, 0.6683], ["O", 0.0859, 0.4765, 0.8838], ["Mg", 0.7593, 0.9054, 0.8314], ["Mg", 0.4308, 0.6861, 0.8577], ["O", 0.0616, 0.5373, 0.465], ["Mg", 0.9777, 0.4207, 0.598], ["O", 0.8906, 0.8146, 0.6777], ["O", 0.9978, 0.2418, 0.9524], ["O", 0.9325, 0.45, 0.5337], ["Mg", 0.5891, 0.8532, 0.7571], ["Mg", 0.0148, 0.6295, 0.9186], ["O", 0.9551, 0.0545, 0.7343], ["Mg", 0.3412, 0.8253, 0.5171], ["O", 0.4616, 0.1819, 0.7612], ["O", 0.4446, 0.3811, 0.8908], ["O", 0.4675, 0.2866, 0.9647], ["O", 0.3816, 0.8715, 0.4468], ["O", 0.5715, 0.3147, 0.6979], ["O", 0.9616, 0.782, 0.9547], ["Mg", 0.4307, 0.9722, 0.8393], ["Mg", 0.5924, 0.142, 0.6761], ["O", 0.727, 0.0735, 0.6425], ["Mg", 0.7314, 0.6119, 0.6072], ["Ga", 0.723, 0.6366, 0.9093], ["O", 0.1145, 0.1284, 0.8155], ["Mg", 0.867, 0.1862, 0.6515], ["Ga", 0.278, 0.4989, 0.7831], ["Mg", 0.7594, 0.225, 0.8436], ["O", 0.4995, 0.5093, 0.4785], ["O", 0.304, 0.4998, 0.9522], ["O", 0.5277, 0.0454, 0.4754], ["Mg", 0.4145, 0.656, 0.5813], ["O", 0.2627, 0.6538, 0.7579], ["O", 0.5853, 0.5822, 0.8807], ["O", 0.2339, 0.14, 0.6022], ["O", 0.94, 0.947, 0.8187], ["Mg", 0.3484, 0.392, 0.4986], ["O", 0.6553, 0.5188, 0.6587], ["Mg", 0.1033, 0.6797, 0.7335], ["Ga", 0.3785, 0.068, 0.7289], ["O", 0.3592, 0.8481, 0.8804], ["Mg", 0.2134, 0.4729, 0.6702], ["Mg", 0.8394, 0.2892, 0.5357], ["O", 0.6217, 0.0129, 0.7211], ["O", 0.7523, 0.7984, 0.8917], ["O", 0.4004, 0.1497, 0.8465], ["Mg", 0.2018, 0.9629, 0.5838], ["Mg", 0.4098, 0.1393, 0.6104], ["Mg", 0.1752, 0.882, 0.8633], ["Mg", 0.9192, 0.4803, 0.7599], ["O", 0.7264, 0.7984, 0.6051], ["O", 0.9716, 0.7281, 0.53], ["O", 0.1139, 0.6258, 0.9807], ["Ga", 0.8633, 0.6011, 0.5202], ["O", 0.8007, 0.205, 0.4742], ["Mg", 0.8699, 0.8684, 0.5649], ["Mg", 0.5421, 0.3407, 0.5601], ["Mg", 0.5023, 0.6337, 0.6757], ["O", 0.0291, 0.963, 0.5632], ["O", 0.8594, 0.5451, 0.9111], ["Mg", 0.2207, 0.3141, 0.5727], ["Mg", 0.5659, 0.588, 0.7716], ["O", 0.4991, 0.4968, 0.5888], ["Ga", 0.9665, 0.0845, 0.8507], ["Ga", 0.1219, 0.606, 0.8448], ["Ga", 0.336, 0.7944, 0.7751], ["O", 0.375, 0.3697, 0.4358], ["Mg", 0.4202, 0.2029, 0.9091], ["O", 0.0174, 0.091, 0.6499], ["O", 0.5437, 0.2558, 0.618], ["Ga", 0.8828, 0.1992, 0.7463], ["O", 0.7327, 0.5066, 0.7517], ["Mg", 0.1442, 0.6268, 0.5212], ["O", 0.9376, 0.6086, 0.7198], ["O", 0.2144, 0.1135, 0.7276], ["Mg", 0.9013, 0.9084, 0.9143], ["Mg", 0.1548, 0.2641, 0.7577], ["O", 0.3872, 0.2655, 0.5403], ["Ga", 0.7074, 0.4126, 0.7041], ["Mg", 0.393, 0.9245, 0.9329], ["O", 0.5896, 0.9744, 0.8096], ["O", 0.0559, 0.5391, 0.7976], ["O", 0.7722, 0.9835, 0.9572], ["O", 0.9017, 0.5707, 0.6219], ["O", 0.7146, 0.3063, 0.904], ["O", 0.6529, 0.5414, 0.9635], ["O", 0.7192, 0.5828, 0.5477], ["Mg", 0.6037, 0.8752, 0.5658], ["O", 0.0548, 0.0056, 0.8946], ["Ga", 0.6171, 0.0985, 0.7705], ["O", 0.9031, 0.3813, 0.4378], ["Mg", 0.072, 0.8725, 0.5102], ["O", 0.4816, 0.7364, 0.8007], ["Mg", 0.6401, 0.899, 0.9232], ["O", 0.8539, 0.3895, 0.9851], ["O", 0.6254, 0.3333, 0.8256], ["Mg", 0.7723, 0.683, 0.7304], ["O", 0.8292, 0.2932, 0.7], ["Mg", 0.4165, 0.3702, 0.7228], ["Mg", 0.4211, 0.0917, 0.5256], ["O", 0.7632, 0.8075, 0.7748], ["O", 0.4442, 0.4556, 0.7765], ["O", 0.1331, 0.6441, 0.67], ["O", 0.5276, 0.042, 0.9166], ["O", 0.1428, 0.3932, 0.6218], ["O", 0.667, 0.2341, 0.5399], ["O", 0.9353, 0.2574, 0.8596], ["Mg", 0.1243, 0.1348, 0.9298], ["Mg", 0.1937, 0.1055, 0.6608], ["O", 0.9846, 0.3163, 0.7702], ["O", 0.2335, 0.3416, 0.813], ["O", 0.3951, 0.8961, 0.7316], ["O", 0.4973, 0.7541, 0.5365], ["Ga", 0.961, 0.6581, 0.6644], ["Mg", 0.0241, 0.1372, 0.5883], ["Mg", 0.2635, 0.4302, 0.8925], ["Mg", 0.9108, 0.8964, 0.7613], ["Mg", 0.1479, 0.1174, 0.5025], ["Ga", 0.6048, 0.4099, 0.8743], ["O", 0.2171, 0.4648, 0.53], ["O", 0.5336, 0.7833, 0.9526], ["O", 0.2506, 0.0357, 0.9577], ["O", 0.75, 0.6785, 0.4716], ["Mg", 0.8957, 0.3634, 0.9113], ["O", 0.2642, 0.9167, 0.8074], ["Mg", 0.6907, 0.1357, 0.9233], ["O", 0.5032, 0.0244, 0.5766], ["Mg", 0.483, 0.46, 0.9472], ["Mg", 0.673, 0.1181, 0.5863], ["O", 0.2059, 0.9132, 0.6467]]}, "structure_after_r2scan": {"lattice_angstrom": [[10.88, 0.0, 0.0], [0.0, 10.88, 0.0], [0.0, 0.0, 32.018]], "sites_fractional": [["Si", 0.9805, 0.9703, 0.4232], ["Si", 0.2585, 0.2705, 0.4188], ["Si", 0.9954, 0.4905, 0.4201], ["Si", 0.2648, 0.7741, 0.4284], ["Si", 0.4789, 0.9792, 0.4288], ["Si", 0.8009, 0.2683, 0.4264], ["Si", 0.4795, 0.4747, 0.4261], ["Si", 0.7776, 0.7574, 0.4267], ["Si", 0.1262, 0.3793, 0.3764], ["Si", 0.3736, 0.1185, 0.384], ["Si", 0.1267, 0.8711, 0.3818], ["Si", 0.3744, 0.6261, 0.3864], ["Si", 0.6341, 0.3691, 0.388], ["Si", 0.8823, 0.1213, 0.3816], ["Si", 0.6263, 0.8713, 0.3875], ["Si", 0.8783, 0.6266, 0.3804], ["Si", 0.001, 0.2476, 0.338], ["Si", 0.2489, 0.9997, 0.3397], ["Si", 0.0027, 0.749, 0.3385], ["Si", 0.2549, 0.5069, 0.3388], ["Si", 0.5032, 0.2488, 0.3423], ["Si", 0.7473, 0.9983, 0.3414], ["Si", 0.5008, 0.7504, 0.342], ["Si", 0.7478, 0.4981, 0.341], ["Si", 0.125, 0.125, 0.2973], ["Si", 0.375, 0.375, 0.2973], ["Si", 0.125, 0.625, 0.2973], ["Si", 0.375, 0.875, 0.2973], ["Si", 0.625, 0.125, 0.2973], ["Si", 0.875, 0.375, 0.2973], ["Si", 0.625, 0.625, 0.2973], ["Si", 0.875, 0.875, 0.2973], ["Si", 0.0, 0.0, 0.2548], ["Si", 0.25, 0.25, 0.2548], ["Si", 0.0, 0.5, 0.2548], ["Si", 0.25, 0.75, 0.2548], ["Si", 0.5, 0.0, 0.2548], ["Si", 0.75, 0.25, 0.2548], ["Si", 0.5, 0.5, 0.2548], ["Si", 0.75, 0.75, 0.2548], ["Si", 0.125, 0.375, 0.2124], ["Si", 0.375, 0.125, 0.2124], ["Si", 0.125, 0.875, 0.2124], ["Si", 0.375, 0.625, 0.2124], ["Si", 0.625, 0.375, 0.2124], ["Si", 0.875, 0.125, 0.2124], ["Si", 0.625, 0.875, 0.2124], ["Si", 0.875, 0.625, 0.2124], ["Si", 0.0, 0.25, 0.1699], ["Si", 0.25, 0.0, 0.1699], ["Si", 0.0, 0.75, 0.1699], ["Si", 0.25, 0.5, 0.1699], ["Si", 0.5, 0.25, 0.1699], ["Si", 0.75, 0.0, 0.1699], ["Si", 0.5, 0.75, 0.1699], ["Si", 0.75, 0.5, 0.1699], ["Si", 0.125, 0.125, 0.1274], ["Si", 0.375, 0.375, 0.1274], ["Si", 0.125, 0.625, 0.1274], ["Si", 0.375, 0.875, 0.1274], ["Si", 0.625, 0.125, 0.1274], ["Si", 0.875, 0.375, 0.1274], ["Si", 0.625, 0.625, 0.1274], ["Si", 0.875, 0.875, 0.1274], ["Si", 0.999, 0.0014, 0.0841], ["Si", 0.2445, 0.2559, 0.083], ["Si", 0.9979, 0.5015, 0.083], ["Si", 0.2488, 0.7514, 0.0838], ["Si", 0.4991, 0.0004, 0.0868], ["Si", 0.75, 0.2501, 0.0863], ["Si", 0.4946, 0.5034, 0.0845], ["Si", 0.7507, 0.7502, 0.0844], ["Si", 0.1212, 0.3812, 0.0363], ["Si", 0.3753, 0.126, 0.0451], ["Si", 0.1182, 0.8735, 0.0406], ["Si", 0.3728, 0.6271, 0.0389], ["Si", 0.6218, 0.3748, 0.0458], ["Si", 0.8768, 0.1316, 0.0422], ["Si", 0.6253, 0.8789, 0.0439], ["Si", 0.8682, 0.6248, 0.0397], ["Si", 0.9597, 0.2842, 0.997], ["Si", 0.2672, 0.9861, 0.0041], ["Si", 0.0114, 0.7303, 0.997], ["Si", 0.2282, 0.5289, 0.9933], ["Si", 0.5217, 0.2289, 0.0046], ["Si", 0.732, 0.0237, 0.0032], ["Si", 0.4848, 0.7776, 0.0003], ["Si", 0.7444, 0.4861, 0.9997], ["O", 0.8768, 0.2507, 0.5936], ["O", 0.4018, 0.0682, 0.6676], ["O", 0.5814, 0.6891, 0.7191], ["Mg", 0.7472, 0.8914, 0.6489], ["O", 0.239, 0.7364, 0.5629], ["Mg", 0.5979, 0.6307, 0.5037], ["O", 0.7521, 0.1561, 0.7824], ["Mg", 0.0374, 0.3539, 0.8255], ["O", 0.3686, 0.876, 0.9931], ["Ga", 0.2305, 0.1804, 0.8424], ["Mg", 0.0742, 0.3777, 0.4992], ["O", 0.391, 0.4692, 0.6699], ["O", 0.281, 0.5596, 0.8397], ["Ga", 0.5156, 0.4021, 0.6371], ["O", 0.0467, 0.0035, 0.4667], ["Mg", 0.0182, 0.9331, 0.6834], ["O", 0.0656, 0.841, 0.737], ["O", 0.0689, 0.2335, 0.5368], ["O", 0.1942, 0.2515, 0.464], ["Mg", 0.6859, 0.09, 0.4978], ["O", 0.206, 0.75, 0.4753], ["O", 0.6366, 0.1374, 0.9889], ["O", 0.2619, 0.9845, 0.521], ["Mg", 0.2141, 0.7305, 0.6255], ["O", 0.2241, 0.3908, 0.7271], ["O", 0.0715, 0.7246, 0.872], ["O", 0.779, 0.0427, 0.8736], ["O", 0.2228, 0.2319, 0.8971], ["O", 0.736, 0.9752, 0.5409], ["Mg", 0.1218, 0.9835, 0.7688], ["Mg", 0.442, 0.2891, 0.8091], ["O", 0.4007, 0.7281, 0.6354], ["O", 0.8741, 0.87, 0.438], ["Mg", 0.3707, 0.8815, 0.6659], ["O", 0.0756, 0.4623, 0.881], ["Mg", 0.748, 0.8947, 0.8292], ["Mg", 0.4196, 0.673, 0.8558], ["O", 0.0583, 0.5342, 0.463], ["Mg", 0.9721, 0.4123, 0.5956], ["O", 0.8878, 0.8064, 0.671], ["O", 0.9909, 0.2354, 0.9504], ["O", 0.9299, 0.444, 0.5311], ["Mg", 0.5795, 0.8423, 0.7543], ["Mg", 0.0052, 0.6204, 0.9165], ["O", 0.9433, 0.0434, 0.7308], ["Mg", 0.3373, 0.8209, 0.5143], ["O", 0.4503, 0.1727, 0.7588], ["O", 0.4334, 0.3682, 0.8876], ["O", 0.4651, 0.2827, 0.9621], ["O", 0.379, 0.8695, 0.4433], ["O", 0.5629, 0.3042, 0.6947], ["O", 0.9553, 0.7729, 0.9527], ["Mg", 0.4206, 0.958, 0.8364], ["Mg", 0.5857, 0.1322, 0.6738], ["O", 0.7194, 0.0634, 0.6395], ["Mg", 0.7231, 0.6026, 0.6037], ["Ga", 0.7131, 0.6252, 0.9087], ["O", 0.1056, 0.1129, 0.8132], ["Mg", 0.8612, 0.1757, 0.649], ["Ga", 0.2667, 0.4864, 0.7797], ["Mg", 0.749, 0.2127, 0.8412], ["O", 0.4951, 0.5066, 0.4759], ["O", 0.2975, 0.4941, 0.9499], ["O", 0.524, 0.0426, 0.4725], ["Mg", 0.41, 0.6494, 0.578], ["O", 0.2544, 0.6411, 0.7536], ["O", 0.5732, 0.5682, 0.8812], ["O", 0.2288, 0.1314, 0.5988], ["O", 0.9268, 0.9359, 0.8164], ["Mg", 0.3456, 0.3915, 0.4963], ["O", 0.6484, 0.5083, 0.6557], ["Mg", 0.0938, 0.6693, 0.7302], ["Ga", 0.3728, 0.0554, 0.7263], ["O", 0.3505, 0.8365, 0.8786], ["Mg", 0.2051, 0.4622, 0.6677], ["Mg", 0.8351, 0.2845, 0.5334], ["O", 0.6066, 0.0047, 0.7189], ["O", 0.7426, 0.7866, 0.8906], ["O", 0.3903, 0.1345, 0.8447], ["Mg", 0.1968, 0.9531, 0.5808], ["Mg", 0.4042, 0.1279, 0.6079], ["Mg", 0.1662, 0.8696, 0.8612], ["Mg", 0.9123, 0.4675, 0.756], ["O", 0.7175, 0.7892, 0.6004], ["O", 0.9672, 0.7237, 0.5262], ["O", 0.1114, 0.6218, 0.9789], ["Ga", 0.8605, 0.5945, 0.5184], ["O", 0.7986, 0.203, 0.4714], ["Mg", 0.8657, 0.8635, 0.5606], ["Mg", 0.5363, 0.3336, 0.5571], ["Mg", 0.4929, 0.6223, 0.6731], ["O", 0.0248, 0.9579, 0.5598], ["O", 0.8512, 0.5354, 0.9073], ["Mg", 0.2173, 0.3087, 0.57], ["Mg", 0.5558, 0.5759, 0.7692], ["O", 0.493, 0.4895, 0.5857], ["Ga", 0.9572, 0.0722, 0.8482], ["Ga", 0.1122, 0.5916, 0.8423], ["Ga", 0.3276, 0.7799, 0.7724], ["O", 0.37, 0.3682, 0.4332], ["Mg", 0.41, 0.1917, 0.9076], ["O", 0.0127, 0.0824, 0.647], ["O", 0.5358, 0.2472, 0.6144], ["Ga", 0.8724, 0.1877, 0.7438], ["O", 0.7245, 0.4949, 0.7493], ["Mg", 0.1394, 0.6225, 0.5179], ["O", 0.9276, 0.5979, 0.7159], ["O", 0.2073, 0.0984, 0.7246], ["Mg", 0.8918, 0.8988, 0.9125], ["Mg", 0.1474, 0.2499, 0.7542], ["O", 0.3821, 0.2607, 0.5361], ["Ga", 0.699, 0.402, 0.7014], ["Mg", 0.3855, 0.9147, 0.9308], ["O", 0.5788, 0.9626, 0.8065], ["O", 0.0512, 0.5247, 0.7941], ["O", 0.7671, 0.9766, 0.9559], ["O", 0.8941, 0.5626, 0.6176], ["O", 0.7075, 0.2965, 0.9009], ["O", 0.652, 0.5363, 0.9625], ["O", 0.7144, 0.5722, 0.5439], ["Mg", 0.5986, 0.8703, 0.5616], ["O", 0.0457, 0.9944, 0.8924], ["Ga", 0.6053, 0.0897, 0.7685], ["O", 0.8964, 0.3828, 0.4345], ["Mg", 0.0714, 0.8685, 0.5073], ["O", 0.4724, 0.7236, 0.7986], ["Mg", 0.6334, 0.8899, 0.9226], ["O", 0.8515, 0.3865, 0.9836], ["O", 0.6129, 0.3199, 0.8229], ["Mg", 0.7619, 0.6697, 0.7283], ["O", 0.8213, 0.283, 0.6972], ["Mg", 0.4078, 0.3573, 0.7202], ["Mg", 0.4151, 0.0871, 0.5222], ["O", 0.7531, 0.7964, 0.7716], ["O", 0.4339, 0.4444, 0.7733], ["O", 0.1253, 0.6336, 0.6665], ["O", 0.5197, 0.033, 0.9162], ["O", 0.1367, 0.3843, 0.6188], ["O", 0.6628, 0.2291, 0.537], ["O", 0.9259, 0.2448, 0.8562], ["Mg", 0.1145, 0.1245, 0.928], ["Mg", 0.1893, 0.0931, 0.6578], ["O", 0.9772, 0.3033, 0.7669], ["O", 0.2268, 0.3254, 0.8093], ["O", 0.386, 0.8829, 0.729], ["O", 0.4921, 0.7481, 0.533], ["Ga", 0.9532, 0.6484, 0.6607], ["Mg", 0.0218, 0.1317, 0.586], ["Mg", 0.2535, 0.418, 0.891], ["Mg", 0.9002, 0.8877, 0.7591], ["Mg", 0.1432, 0.1142, 0.5004], ["Ga", 0.5946, 0.3968, 0.8717], ["O", 0.2139, 0.4618, 0.5275], ["O", 0.5273, 0.773, 0.9516], ["O", 0.2446, 0.0305, 0.9561], ["O", 0.7432, 0.6807, 0.4688], ["Mg", 0.8908, 0.3548, 0.9077], ["O", 0.2548, 0.901, 0.8048], ["Mg", 0.6835, 0.1269, 0.9215], ["O", 0.4971, 0.0175, 0.5725], ["Mg", 0.4773, 0.4564, 0.9435], ["Mg", 0.6673, 0.1127, 0.5834], ["O", 0.2014, 0.9035, 0.6434]]}, "definitions": "The barrier for holes is the channel's valence edge less the insulator's, and that for electrons is the insulator's conduction edge less the channel's. By our own rule, the glass's valence edge passes over one filled level for every 20 anions, which in oxides usually puts it 0.2 to 0.7 eV under the highest, and with nitrogen can put it further. Its conduction edge passes over up to as many empty levels that are spread over fewer than ten atoms.", "run_times": ["r²SCAN and HSE06 on the channel's crystal in our DFT code (8 atoms): 26 s on 16 vCPUs (Intel Xeon).", "melt, quench and vibrations of the glass with PET-MAD, 6 runs (126 atoms): 2,726 to 3,379 s each on 4 vCPUs (AMD EPYC).", "r²SCAN relaxation of the glass in our DFT code, 6 runs (126 atoms): 96 to 227 s each on 16 vCPUs (AMD EPYC).", "levels of the glass in our DFT code, once with HSE06 and twice with dielectric-dependent PBE0, 6 runs (126 atoms): 321 to 551 s each on 16 vCPUs (AMD EPYC).", "melt and quench of the insulator on the channel with PET-MAD, 10 runs (251 atoms): 647 to 2,565 s each on 16 vCPUs (AMD EPYC, Intel Xeon).", "r²SCAN relaxation of the stack in our DFT code, 10 runs (251 atoms): 92 to 632 s each on 16 vCPUs (AMD EPYC, Intel Xeon)."]}